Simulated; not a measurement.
{"formula": "ScTi4Fe5", "space_group": "P4/mmm", "property": "optical response and colour of a metal", "method": {"name": "r²SCAN", "program": "dft", "known_error": "In our tests on 21 metals, its reflectance near 633 nm missed the measured one by 4 percentage points in the median, but by 19 to 28 in copper, TiN and AuAl₂, and in an earlier test by 38 in VN."}, "notes": ["The spectrum is that of independent particles, without local fields or spin–orbit coupling. The free electrons' damping isn't calculated, but taken as 0.1 eV. The transitions between bands are smeared by 0.1 eV, and their lifetimes, which would smooth peaks and dips, are left out.", "A reflectance is a flat surface's at normal incidence, and the colour is that of its mirror reflection in daylight. They and ε are means over polarisations. The film is free-standing and has that mean ε, and the sunlight is AM1.5G. The sphere is far smaller than the wavelength, and a value for a range is a mean over photon energy.", "The lowest plasmon is taken as the first energy at which ε₁ rises through zero with an ε₂ under 2, or under 5 if that zero is sharp. The strongest peak of energy loss can lie far higher. Over 8 eV ε₁ often grazes zero, so the plasmon can be many eV wide, and another zero could have counted. Its energy hasn't been tested against measurement.", "The remaining notes are on the crystal's structure and ground state.", "r²SCAN puts the magnetic metals Cr, Fe and Co too low in energy beside many of their compounds, so one that has been made can seem unstable, most of all where that element is among its competing phases."], "structure": {"cell": {"a": 2.961, "c": 14.916}, "sites": [["Sc", "1a", 0, 0, 0], ["Ti", "2g", 0, 0, 0.2033], ["Ti", "2g", 0, 0, 0.4013], ["Fe", "1d", 0.5, 0.5, 0.5], ["Fe", "2h", 0.5, 0.5, 0.1134], ["Fe", "2h", 0.5, 0.5, 0.3059]], "relaxed_in": "r²SCAN", "starting_structure": "a calculated one from the Alexandria database"}, "values": {"unscreened_plasma_energy_of_free_electrons_eV": 4.04, "least_unscreened_plasma_energy_over_polarisations_eV": 3.5, "polarisation_of_plasmon_and_onset": "across c", "lowest_plasmon_eV": 10.83, "interband_onset_eV": null, "reflectance_percent": {"450 nm": 60, "550 nm": 58, "633 nm": 58, "650 nm": 58}, "permittivity_at_633_nm": {"ε1": 16, "ε2": 35}, "interband_ε2": {"0.5 eV": 9.2, "0.75 eV": 4.4, "1 eV": 11, "1.25 eV": 19, "1.5 eV": 23, "2 eV": 34, "3 eV": 31, "5 eV": 11}, "colour_CIELAB": {"L*": 81, "a*": 2, "b*": -1, "C*": 2}, "sunlight_absorbed_by_an_opaque_piece_percent": 45, "daylight_through_a_10_nm_film_percent": 12, "width_of_hyperbolic_range_eV": 0.0, "absorption_of_a_small_sphere_in_water_um2_per_um3": {"400 to 700 nm": 7.1, "700 to 1350 nm": 2.3}, "mean_interband_ε2_from_800_to_2500_nm": 13}, "ground_state": {"method": "r²SCAN", "program": "dft", "energy_above_hull_meV_per_atom": 59, "magnetic_order": "none"}, "notes_on_the_results": {"notes": ["The free electrons' plasma energy is 4.04 eV (4.3 across c and 3.5 along c). The plasmon is given for light polarised across c, where the crystal conducts best. That polarisation's ε₁ first rises through zero at 0.73 eV, but with an ε₂ of 7.9 that is too damped to count as a plasmon. The lowest zero that is sharp, or has little loss, is the plasmon at 10.83 eV.", "Up to 8 eV, the mean ε₂ of the transitions between bands has local peaks of 35 at 1.9 eV and 23 at 4.2 eV. For light polarised across c, the ε₂ of the transitions between bands is already over 1 at 0.3 eV, the lowest energy that is looked at, so no onset is given. A clear window, in which it stays under 1 just above the plasmon, is looked for only where the plasmon lies under 5 eV.", "Between 0.5 and 5 eV, a small sphere of it in water absorbs with its most prominent peak at 0.71 eV, where its cross-section for each volume is 8.5 μm² per μm³ and ε is −2.2 + 8.2i for the polarisation that absorbs most. By 5 eV that cross-section has risen further, to 34. The sphere's plasmon needs ε₁ near −3.5 and a small ε₂.", "From 2.93 eV to 3.00 eV, ε₁ is negative for one polarisation and positive for another. But to count as hyperbolic it has to be larger in size than ε₂ in both, and no such range is 0.05 eV wide. Within that stretch it comes nearest at 2.98 eV, where ε is −0.66 + 31i across c and 0.53 + 29i along c."]}, "run_times": {"this_property": ["r²SCAN single point with independent-particle optics (10 atoms, 484 k-points, 242-point k-mesh for the optics, 162 bands, k·p interpolation between the k-points): 1.9 min on 4 vCPUs (AMD EPYC)."]}}